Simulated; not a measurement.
{"formula": "CaYIn2", "space_group": "P4/mmm", "property": "optical response and colour of a metal", "method": {"name": "r²SCAN", "program": "dft", "known_error": "In our tests on 21 metals, its reflectance near 633 nm missed the measured one by 4 percentage points in the median, but by 19 to 28 in copper, TiN and AuAl₂, and in an earlier test by 38 in VN."}, "notes": ["The spectrum is that of independent particles, without local fields or spin–orbit coupling. The free electrons' damping isn't calculated, but taken as 0.1 eV. The transitions between bands are smeared by 0.1 eV, and their lifetimes, which would smooth peaks and dips, are left out.", "A reflectance is a flat surface's at normal incidence, and the colour is that of its mirror reflection in daylight. They and ε are means over polarisations. The film is free-standing and has that mean ε, and the sunlight is AM1.5G. The sphere is far smaller than the wavelength, and a value for a range is a mean over photon energy.", "The lowest plasmon is taken as the first energy at which ε₁ rises through zero with an ε₂ under 2, or under 5 if that zero is sharp. The strongest peak of energy loss can lie far higher. Over 8 eV ε₁ often grazes zero, so the plasmon can be many eV wide, and another zero could have counted. Its energy hasn't been tested against measurement."], "caution": "The crystal's structure or ground state is in some doubt; see the notes after the results.", "values": {"unscreened_plasma_energy_of_free_electrons_eV": 4.65, "least_unscreened_plasma_energy_over_polarisations_eV": 4.45, "polarisation_of_plasmon_and_onset": "along c", "lowest_plasmon_eV": 11.92, "interband_onset_eV": null, "reflectance_percent": {"450 nm": 64, "550 nm": 62, "633 nm": 59, "650 nm": 59}, "permittivity_at_633_nm": {"ε1": -1.4, "ε2": 27}, "interband_ε2": {"0.5 eV": 12, "0.75 eV": 22, "1 eV": 22, "1.25 eV": 21, "1.5 eV": 23, "2 eV": 27, "3 eV": 9.5, "5 eV": 5.2}, "plasmonic_quality_−ε1/ε2_at_633_nm": 0.05, "colour_CIELAB": {"L*": 83, "a*": -2, "b*": -2, "C*": 3}, "sunlight_absorbed_by_an_opaque_piece_percent": 40, "daylight_through_a_10_nm_film_percent": 18, "width_of_hyperbolic_range_eV": 0.0, "absorption_of_a_small_sphere_in_water_um2_per_um3": {"400 to 700 nm": 15, "700 to 1350 nm": 5.4}, "mean_interband_ε2_from_800_to_2500_nm": 20}, "structure": {"cell": {"a": 3.765, "c": 7.705}, "sites": [["Ca", "1a", 0, 0, 0], ["Y", "1b", 0, 0, 0.5], ["In", "2h", 0.5, 0.5, 0.2557]], "relaxed_in": "r²SCAN", "starting_structure": "a calculated one from the Alexandria database"}, "ground_state": {"method": "r²SCAN", "program": "dft", "energy_above_hull_meV_per_atom": 9, "magnetic_order": "none"}, "notes_on_the_results": {"notes": ["The free electrons' plasma energy is 4.65 eV (4.4 across c and 5.0 along c). The plasmon is given for light polarised along c, where the crystal conducts best. That polarisation's ε₁ first rises through zero at 1.48 eV, but with an ε₂ of 20 that is too damped to count as a plasmon. The lowest zero that is sharp, or has little loss, is the plasmon at 11.92 eV.", "Up to 8 eV, the mean ε₂ of the transitions between bands has local peaks of 29 at 1.8 eV and 2.8 at 7.5 eV. For light polarised along c, the ε₂ of the transitions between bands is already over 1 at 0.3 eV, the lowest energy that is looked at, so no onset is given. A clear window, in which it stays under 1 just above the plasmon, is looked for only where the plasmon lies under 5 eV.", "At 633 nm, depending on the polarisation, it reflects 61% across c and 57% along c, a contrast of 4 points.", "The absorption of a small sphere of it in water has no strong, clear peak between 0.5 and 5 eV, but rises to 90 μm² per μm³ by 5 eV. The sphere's plasmon needs ε₁ near −3.5 and a small ε₂.", "From 0.90 eV to 1.48 eV, ε₁ is negative for one polarisation and positive for another. But to count as hyperbolic it has to be larger in size than ε₂ in both, and no such range is 0.05 eV wide. Within that stretch it comes nearest at 1.15 eV, where ε is 5.6 + 23i across c and −5.4 + 22i along c.", "The remaining notes are on the crystal's structure and ground state.", "Learned potentials relaxed some other structures of this formula and put them higher, and DFT didn't calculate them, so one may still be lower."]}, "run_times": {"this_property": ["r²SCAN single point with independent-particle optics (4 atoms, 512 k-points, 41 empty bands, k·p interpolation between the k-points): 2.4 min on 4 vCPUs (AMD EPYC)."]}}